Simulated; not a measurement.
{"formula": "Zn2TeS", "space_group": "Cm", "property": "point defect", "of": {"defect": "Cr on Zn's site", "site": ["Zn", "2a", 0, 0, 0]}, "method": {"name": "HSE06 supercell at one k-point, with the atoms held where r²SCAN left them after a search in PBEsol, and corrected for its size", "program": "VASP 6.6.1, with our DFT code for the band gap and the permittivities, and pydefect 0.10.1 for the correction", "known_error": "Twelve levels of V to Ni in five semiconductors, none an oxide or halide, lay 0.2 eV too near the valence band on average and up to 0.75."}, "notes": ["Where Cr has a partly filled d or f shell, its levels are less sure, since its structures and spins come from semilocal functionals, and a hybrid too can misplace such a shell.", "Only the nearest neighbours are listed, so longer bonds may be left out.", "The remaining notes are on the crystal's structure and ground state.", "The gap in r²SCAN is typically 20 to 30% too narrow, by our tests."], "caution": "Some of these results are doubtful; see the notes after them.", "values": {"host_band_gap_eV": 2.1, "stable_charges": [1, 0, -1], "transition_levels": [{"charges": "+1/0", "above_valence_band_eV": 0.01, "below_conduction_band_eV": 2.09}, {"charges": "0/-1", "above_valence_band_eV": 1.61, "below_conduction_band_eV": 0.49}]}, "structure": {"cell": {"a": 13.464, "b": 4.078, "c": 7.037, "beta": 100.39}, "sites": [["Zn", "2a", 0, 0, 0], ["Zn", "2a", 0.2278, 0, 0.748], ["Zn", "2a", 0.4718, 0, 0.4433], ["Zn", "2a", 0.7437, 0, 0.2031], ["Te", "2a", 0.4256, 0, 0.7915], ["Te", "2a", 0.6692, 0, 0.5256], ["S", "2a", 0.1784, 0, 0.0482], ["S", "2a", 0.921, 0, 0.275]], "relaxed_in": "r²SCAN", "starting_structure": "a calculated one from the Alexandria database"}, "ground_state": {"method": "r²SCAN", "program": "our DFT code", "energy_above_hull_meV_per_atom": 50, "magnetic_order": "none"}, "notes_on_the_results": {"notes": ["Charges from +4 to −2 were calculated, in a supercell of 48 atoms whose images lie 10.7 Å apart. There, at one mean-value k-point, away from Γ, VASP relaxed 41 defect structures with PBEsol, and then, with r²SCAN, the best at each charge that the defect held. A relaxation stops, often at its first step in the second functional, once it is predicted to gain under 4 meV more in the first or 8 meV in the second, and that gain is counted. One that runs out of steps may have up to 50 meV left. The size correction (after Kumagai and Oba) uses a static permittivity of 9.8 to 10.2 by axis. Of three sites it is on the one that is lowest at a charge of +4, by 0.19 and 0.25 eV in PBEsol. Its other charges were started only there, and on another site its levels may differ. Of the four sites that Zn has, only three were calculated.", "VASP then ran HSE06 on four of the defect's structures and on the perfect cell, with the atoms held. Those are the states that were stable in r²SCAN or might become so, with any other spin that lay lowest in PBEsol but that neither of the two could hold, and the hybrid hasn't tested any other charge. The valence-band top is the perfect cell's highest level, moved by r²SCAN's step from its k-point to the true top, and the gap of 2.1 eV is HSE06's by our DFT code. These values leave out spin–orbit coupling, which narrows the ground state's gap by 0.10 eV.", "As the Fermi level rises through the gap, the defect's charge goes from +1 to 0, then −1. (+1/0) lies 0.01 eV above the valence-band top and 2.09 eV below the conduction-band bottom. (0/−1) lies 1.61 eV above the valence-band top and 0.49 eV below the conduction-band bottom.", "Counting from the valence-band top, the study from r²SCAN's energies, in the same gap, has (+1/0) at 0.31 eV; (0/−1) at 1.50 eV.", "At a charge of +1, with three unpaired electrons and 87% of the atoms' spin on one Cr, it has 2 S at 2.33 Å and 2 Te at 2.67 Å, where Zn had 2 S at 2.37 Å and 2 Te at 2.60 Å, and lies 0.3 Å off the site. At a charge of 0, with four unpaired electrons and 95% of the atoms' spin on one Cr, it has 2 S at 2.36 Å and 2 Te at 2.79 Å, where Zn had 2 S at 2.37 Å and 2 Te at 2.60 Å, and lies 0.4 Å off the site. At a charge of −1, with five unpaired electrons and 95% of the atoms' spin on one Cr, it has 2 S at 2.41 Å and 2 Te at 2.78 Å, where Zn had 2 S at 2.37 Å and 2 Te at 2.60 Å, and lies 0.3 Å off the site.", "In HSE06 some of the charge is in a band at a charge of +4, so that state is left out.", "The level (+1/0) lies so near the valence-band top that the charge +1 may not be stable."]}, "run_times": {"this_property": ["Our DFT code, r²SCAN single point (8 atoms, 60 k-points): 5 s on 4 vCPUs (Intel Xeon 6975P-C).", "Our DFT code, HSE06 single point with band energies (8 atoms, 64 k-points, bands at 1 k-point): 79 s on 16 vCPUs (AMD EPYC).", "Our DFT code, r²SCAN single point with band energies (8 atoms, 96 k-points, bands at 4 k-points): 18 s on 4 vCPUs (Intel Xeon Platinum 8488C).", "Our DFT code, r²SCAN DFPT Γ-point phonons, permittivity and Born charges with their ground state (8 atoms, 80 k-points, 640-point k-mesh for the density and further k-points of its own for the field's response): 95 s on 16 vCPUs (AMD EPYC).", "pydefect, finite-size charge corrections, 44 runs: 1 to 3 s each on 4 vCPUs, summing to 96 s.", "Its runs, timed or not, include those on the perfect crystal, and the semilocal search for the defect's structures."]}}